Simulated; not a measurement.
{"formula": "Li4RaAs2", "space_group": "R-3m", "property": "spin–orbit splittings at the band edges", "method": {"name": "r²SCAN with spin–orbit coupling", "program": "dft", "known_error": "In our tests on 11 semiconductors with no atom heavier than tellurium, r²SCAN's split-off energies were typically 5% under the measured ones (in Carrier and Wei, arXiv:cond-mat/0403409), while its gaps are usually too narrow, and its spin splittings have had only one test against measurement (Sakano et al., arXiv:1205.3005)."}, "notes": ["The bands, and so the gap, were made self-consistent with spin–orbit coupling, with no atom moved.", "The crystal has an inversion, which with time reversal keeps every level twofold, so no band's spins are split.", "Coordinates of k are in the reciprocal axes of the conventional cell.", "The remaining notes are on the crystal's structure and ground state.", "Nearly all the compounds of Ra from which the hull is built are copies of like elements' compounds, so a missing competing phase is likelier than usual."], "caution": "Some of these results are doubtful; see the notes after them.", "structure": {"cell": {"a": 4.509, "c": 25.657}, "sites": [["Li", "6c", 0, 0, 0.1387], ["Li", "6c", 0, 0, 0.4365], ["Ra", "3a", 0, 0, 0], ["As", "6c", 0, 0, 0.2408]], "relaxed_in": "r²SCAN", "starting_structure": "a guess, made by putting other elements into another crystal's structure, with its cell estimated from like compounds, by learned potentials and a fit to DFT's volumes"}, "values": {"r²SCAN_gap_without_the_coupling_eV": 1.0, "r²SCAN_gap_with_the_coupling_eV": 0.92, "valence_top_at": "Γ", "conduction_bottom_at": "zone-boundary point k = (0, 0.5, 1)", "valence_spin_splitting_meV": 0, "valence_spin_splitting_coefficient_α_eV_Å": 0, "conduction_spin_splitting_meV": 0, "conduction_spin_splitting_coefficient_α_eV_Å": 0}, "ground_state": {"method": "r²SCAN", "program": "dft", "energy_above_hull_meV_per_atom": 0, "magnetic_order": "none"}, "notes_on_the_results": {"notes": ["Without the coupling, the valence edge at Γ has three levels within 232 meV. With it, the second pair of levels there lies 89 meV lower than the first, and the third 418 meV lower. The closest fit to one threefold level has a split-off energy of 304 meV. That doesn't count as a value, since without the coupling another level lies only 276 meV beyond them, and may be among those pairs.", "Without the coupling, the conduction edge isn't a threefold level that lies clear of the other bands, so it gets no split-off energy.", "The remaining notes are on the crystal's structure and ground state.", "At its size, the gap in r²SCAN is typically 20 to 40% too narrow, by our tests, and can be under half the real one."]}, "run_times": {"this_property": ["r²SCAN+SOC single point with band energies (7 atoms, 108 k-points, with a search for the band edges over many further k-points): 38 s on 16 vCPUs (Intel Xeon)."]}}